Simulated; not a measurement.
{"material": "amorphous Si₇₇P₂₃ oxide", "family": "silicate glasses and oxynitrides", "design": {"base": "Si", "second": "P", "second_percent": 23, "third": null, "third_percent": 0, "fourth": null, "fourth_percent": 0, "nitrogen": 0}, "nominal_atomic_percent": {"O": 67.9, "P": 7.38, "Si": 24.72}, "method": "The learned potential PET-MAD-S 1.6 cooled 6 melts of about 102 atoms (starting temperature 4200 to 4500 K) at 92 to 99 K/ps, with its pressure corrected to DFT's, to 45% of their starting temperature, and then to 300 K in a few ps. r²SCAN+rVV10 then relaxed each glass's atoms and volume at 0 K. Springs kept the hot anions from pairing. So fast a quench leaves more disorder than a real glass has, and the composition may really crystallise or unmix. VASP then calculated the cells in r²SCAN+rVV10 at one k-point, without spin. A cell counts as relaxed if no force is over 0.15 eV/Å. A learned potential proposes how the ions follow a strain or a field, and directions in which it slides are pinned. That can leave one cell's modulus a fifth too high. The moduli are Voigt's averages, an upper bound. Neighbours are counted within 1.32 times the cation's usual distance to its three nearest anions, and their means are over the cations. The mean bond length averages each kind of bond's median. The formation energy is from the elements' crystals and molecules, whose runs had their own cutoff and k-meshes, with no correction. The electrons' responses are plain r²SCAN's. The spectrum is of independent electrons on a finer mesh, with the empty bands raised by HSE06's shift. Tauc's line is fitted where α is 30,000 to 200,000 per cm, and no gap is given where it ends well below the cells' lowest transitions. The index is at 633 nm, from ε∞ in a finite field, with that spectrum's dispersion.", "check_against_measurements": {"summary": "Against measurements on dense films and bulk glasses of oxides and oxynitrides, this method's mean error, and its root-mean-square error in a change, were: density 1% low and 5% (45 cases); Young's modulus 18% low and 21% (29 cases); index 1% high and 3% (34 cases); dielectric constant κ 3% low and 37% (76 cases); Tauc gap 13% low and 23% (31 cases, and 1 with no value). Over amorphous materials of all sorts, they were 1% high and 2% for 50 bond lengths, and 1% high and 13% for 53 coordination numbers. No formation energy or thermal conductivity was compared.", "properties": {"density": {"bar": "met", "least_change_taken_as_resolved": "12%"}, "Young's modulus": {"bar": "missed, with an error in a change of 21% (23% among films), against a bar of 11% and 64% for predicting no change", "least_change_taken_as_resolved": "26%"}, "refractive index": {"bar": "missed, with an error in a change of 4.1% among films, against a bar of 3.5% and 19% for predicting no change", "least_change_taken_as_resolved": "7%"}, "dielectric constant κ": {"bar": "missed, with an error in a change of 37% (45% among films), against a bar of 15% and 90% for predicting no change", "least_change_taken_as_resolved": "57%"}, "Tauc gap": {"bar": "missed, with an error in a change of 23%, against a bar of 9% and 39% for predicting no change", "least_change_taken_as_resolved": "26%"}, "mean bond length": {"bar": "missed, with an error in a change of 2.7% among films, against a bar of 2% and 22% for predicting no change", "least_change_taken_as_resolved": "4%"}, "mean coordination number": {"bar": "missed, with an error in a change of 13% (15% among films), against a bar of 10% and 69% for predicting no change", "least_change_taken_as_resolved": "17%"}}}, "density_g_per_cm3": {"mean": 2.361, "standard_error": 0.039, "cells": 6}, "youngs_modulus_gpa": {"mean": 63.271, "standard_error": 3.012, "cells": 6}, "refractive_index": {"mean": 1.489, "standard_error": 0.012, "cells": 4}, "static_dielectric_constant": {"mean": 4.09, "standard_error": 0.108, "cells": 4}, "tauc_gap_ev": {"mean": 7.883, "standard_error": 0.057, "cells": 4}, "mean_coordination": {"mean": 4.031, "standard_error": 0.0, "cells": 6}, "mean_bond_length_angstrom": {"mean": 1.603, "standard_error": 0.002, "cells": 6}, "formation_energy_ev_per_atom": {"mean": -2.782, "standard_error": 0.006, "cells": 6}, "reuss_lower_bound_on_youngs_modulus_gpa": 56.684, "neighbours": {"O": {"P": {"number": 0.443, "median_distance_angstrom": 1.556}, "Si": {"number": 1.46, "median_distance_angstrom": 1.617}}, "P": {"O": {"number": 4.0, "median_distance_angstrom": 1.556}}, "Si": {"O": {"number": 4.04, "median_distance_angstrom": 1.617}}}, "spectrum": {"note": "Near and below the gap it includes the defect states that so fast a quench leaves.", "photon_energy_ev": [6.9, 7.4, 7.9, 8.4, 8.9, 9.4, 9.9, 10.4, 10.9], "epsilon_2": [0.006, 0.022, 0.059, 0.102, 0.205, 0.435, 0.845, 1.188, 1.616]}, "notes_on_the_results": {"remarks": ["HSE06's highest filled and lowest empty levels at Γ, which may be a defect's, lie 6.43, 6.36, 6.09, 6.45 eV apart in the cells. It puts the six levels on each side of the gap 1.14 eV further apart, on average, than r²SCAN does.", "Tauc's line is fitted to the cells' mean r²SCAN spectrum of independent electrons, raised by that much, where α is 30,000 to 200,000 cm⁻¹. α first reaches 10,000 cm⁻¹ at 7.75 eV and 100,000 cm⁻¹ at 9.35 eV.", "The cells' own indices are 1.491, 1.464, 1.479, 1.522, and those cells' mean density is 2.353 g/cm³."]}, "run_times": ["melt and quench on the learned potential PET-MAD-S 1.6, 3 runs (103 atoms): 3,433 to 6,116 s each on 4 vCPUs (AMD EPYC, Intel Xeon).", "r²SCAN+rVV10 relaxation in VASP, 6 runs (96 to 103 atoms): 302 to 518 s each on 16 vCPUs (AMD EPYC, Intel Xeon).", "r²SCAN response to a field in VASP, 4 runs (96 to 103 atoms): 743 to 1,644 s each on 16 vCPUs (AMD EPYC).", "r²SCAN response to a field in VASP (again, by damped steps, as the Born charges had missed their sum rule), 2 runs (103 atoms): 1,352 to 1,549 s each on 16 vCPUs (AMD EPYC).", "r²SCAN+rVV10 force constants in VASP, 4 runs (96 to 103 atoms): 463 to 589 s each on 16 vCPUs (AMD EPYC, Intel Xeon).", "r²SCAN+rVV10 elastic constants in VASP, 6 runs (96 to 103 atoms): 597 to 911 s each on 16 vCPUs (AMD EPYC).", "HSE06 levels in VASP, 4 runs (96 to 103 atoms): 113 to 162 s each on 16 vCPUs (AMD EPYC).", "r²SCAN optical spectrum in VASP, 4 runs (96 to 103 atoms): 437 to 812 s each on 16 vCPUs (AMD EPYC, Intel Xeon).", "melt and quench on the learned potential PET-MAD-S 1.6 (with VASP's single points, to correct its pressure), 3 runs (96 to 103 atoms): 4,314 to 6,406 s each on 4 vCPUs (AMD EPYC)."]}